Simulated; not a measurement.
{"formula": "Rb4K3O2I3", "space_group": "Immm", "property": "effective masses", "method": {"name": "r²SCAN+rVV10 without spin–orbit coupling or phonons, as the bare bands' conductivity masses, averaged over each edge's carriers at 300 K", "program": "The DFT code and BoltzTraP2 26.3.1", "known_error": "In our tests against HSE06 with spin–orbit coupling, r²SCAN's mean masses were 8% off for the electrons of 12 semiconductors and 13% off for the holes of nine, which were mostly too light."}, "notes": ["A carrier's mass is the harmonic mean over directions.", "The distance to the next band is the least at one k-point, among the states within 0.1 eV of the edge.", "Values are capped at 50 mₑ. A heavier mass is only rough, and the interpolation's noise can make it far too light.", "The remaining notes are on the crystal's structure and ground state.", "The gap in r²SCAN+rVV10 is typically 20 to 30% too narrow, by our tests."], "values": {"electron_mass_mₑ": 0.36, "electron_masses_by_direction_mₑ": {"along b": 0.33, "along a": 0.37, "along c": 0.4}, "electron_density_of_states_mass_mₑ": 0.35, "effective_density_of_conduction_states_at_300_K_per_cm3": 5.3e+18, "conduction_bottom_at": "Γ", "distance_to_the_next_conduction_band_eV": 0.64, "hole_mass_mₑ": 1.5, "hole_masses_by_direction_mₑ": {"along b": 0.53, "along a": 9.6, "along c": "over 50"}, "hole_density_of_states_mass_mₑ": 3.4, "effective_density_of_valence_states_at_300_K_per_cm3": 1.5e+20, "valence_top_at": "Γ", "distance_to_the_next_valence_band_eV": 0.03}, "structure": {"cell": {"a": 5.275, "b": 5.501, "c": 28.587}, "sites": [["Rb", "4i", 0, 0, 0.1862], ["Rb", "4j", 0.5, 0, 0.408], ["K", "2a", 0, 0, 0], ["K", "4j", 0.5, 0, 0.0923], ["O", "4i", 0, 0, 0.0925], ["I", "2c", 0.5, 0.5, 0], ["I", "4i", 0, 0, 0.3169]], "relaxed_in": "r²SCAN+rVV10", "starting_structure": "a calculated one from the Alexandria database"}, "ground_state": {"method": "r²SCAN+rVV10", "program": "dft", "energy_above_hull_meV_per_atom": 9, "magnetic_order": "none"}, "notes_on_the_results": {"notes": ["Holes, whose edge lies at Γ: 0.53 mₑ along b, 9.62 along a and 360 along c, with a harmonic mean of 1.50. Their density-of-states mass, with all bands and valleys, is 3.36 mₑ. At the edge's own wavevector, the next band lies 0.05 eV lower. Among the states within 0.1 eV of the edge, that vertical distance falls to about 0.03 eV."]}, "run_times": {"this_property": ["r²SCAN+rVV10 single point with band energies, 6 runs (12 atoms, 25 k-points): from 7 s (bands at 33 k-points) to 23 s (bands at 320 k-points) on 16 vCPUs, summing to 92 s.", "BoltzTraP2, band interpolation and Boltzmann transport (12 atoms, 7 bands, 421 irreducible k-points): 10 s on 4 vCPUs (Intel Xeon).", "Together these used 25 vCPU-minutes."]}}